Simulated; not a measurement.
{"formula": "BaS", "space_group": "Fm-3m", "property": "point defect", "of": {"defect": "interstitial Ba"}, "method": {"name": "r²SCAN+rVV10 supercell at one k-point, searched from several starting structures in PBEsol, corrected for its size, and set against HSE06's band edges", "program": "VASP 6.6.1, with our DFT code for the band edges and the permittivity, and pydefect 0.10.1 for the correction"}, "notes": ["Charges from +2 to −2 were calculated, in a supercell of 54 atoms whose images lie 13.6 Å apart. There, at one mean-value k-point, away from Γ, VASP relaxed seven defect structures with PBEsol, and then, with r²SCAN+rVV10, the best at each charge that the defect held. A relaxation stops, often at its first step in the second functional, once it is predicted to gain under 4 meV more in the first or 8 meV in the second, and that gain is counted. One that runs out of steps may have up to 50 meV left. The size correction (after Kumagai and Oba) uses a static permittivity of 12.7.", "The remaining notes are on the crystal's structure and ground state.", "The gap in r²SCAN+rVV10 is typically 20 to 30% too narrow, by our tests."], "caution": "Some of these results are doubtful; see the notes after them.", "structure": {"cell": {"a": 6.392}, "sites": [["Ba", "4a", 0, 0, 0], ["S", "4b", 0.5, 0.5, 0.5]], "relaxed_in": "r²SCAN+rVV10", "starting_structure": "a measured one from the Crystallography Open Database"}, "values": {"host_band_gap_eV": 3.12, "stable_charges": [2, 1, 0], "further_charges_may_be_stable": true, "transition_levels": [{"charges": "+2/+1", "above_valence_band_eV": 2.91, "below_conduction_band_eV": 0.21}, {"charges": "+1/0", "above_valence_band_eV": null, "below_conduction_band_eV": null}], "formation_energy_with_fermi_level_at_valence_band_top_eV": {"+2": -1.86, "+1": 1.05, "0": null}, "formation_energy_with_fermi_level_in_mid_gap_eV": 1.25, "growth_for_these_energies": {"favours_the_defect": "most", "chemical_potentials_from_elements_at_0_K_eV": {"Ba": 0.0}, "in_equilibrium_with": ["elemental Ba"]}, "opposite_growth": {"chemical_potentials_from_elements_at_0_K_eV": {"Ba": -4.7}, "in_equilibrium_with": ["solid BaS₃ from the Materials Project"], "adds_to_formation_energy_eV": 4.7}, "unpaired_electrons": {"+2": 0, "+1": 1}}, "ground_state": {"method": "r²SCAN+rVV10", "program": "our DFT code", "energy_above_hull_meV_per_atom": 0, "magnetic_order": "none"}, "notes_on_the_results": {"notes": ["Aligned by the mean electrostatic potential, HSE06's valence-band top lies 0.40 eV below r²SCAN+rVV10's, and its conduction-band bottom 0.31 eV above r²SCAN+rVV10's, whose gap is 2.41 eV with the supercell's settings. Unless it is said below, a deep level stays put while those edges move, so its depth changes by that edge's shift.", "The level (+1/0) isn't given: a further electron may well be held like the one before it, but this method can't show how deeply. It isn't known whether the defect can turn negative. At a charge of +1 the electron has a wide orbital made of the band's own states, so that electron's energy is counted from the conduction-band bottom, and moves with it from r²SCAN to HSE06.", "At a charge of +2, it has 4 S at 2.85 Å and 4 Ba at 3.25 Å. At a charge of +1, with one unpaired electron and 40% of the atoms' spin on five Ba, it has 4 S at 2.87 Å and 4 Ba at 3.22 Å.", "The following capture's numbers are only for information, and aren't settled, since a carrier has a wide orbital, which so small a cell confines. At a charge of +1 the defect can capture a hole from the valence-band top, which frees 2.91 eV. The atoms then move, by 1.1 amu^½ Å in mass-weighted distance, and give 0.22 eV to phonons, so the emission peaks at 2.69 eV. Of that relaxation, 0.18 eV is the correction for the cell's size, mostly for the ions' polarisation beyond it. The motion and its forces are only those within the cell. They relax too little within the cell for the phonons' energy to be told from noise, but by a classical estimate the band is 0.25 eV wide at half its height at 300 K. As it came, that energy is 29 meV, for a Huang–Rhys factor of 7.7, which is only for information. The two states' parabolas cross 8.2 eV up, which is the classical barrier to capture without light. Any error in HSE06's gap passes into these energies.", "These further numbers aren't settled. By r²SCAN+rVV10's own states, at +2, +1, 0, −1 and −2, (+1/0) lies 0.02 eV inside the conduction band. A carrier in a wide orbital is counted from its band edge there, and moves with it from r²SCAN to HSE06. The energy of so spread an electron depends on the cell. At its one k-point, the perfect crystal's lowest empty level lies 0.35 eV above the conduction-band bottom.", "These numbers aren't settled, and are only for information. With the Fermi level at the valence-band top, the formation energy came out at 4.13 eV or less at a charge of 0. A bound isn't a run's energy, but that of the next charge with a weakly bound carrier added.", "With the Fermi level at the valence-band top, the formation energy is 7.58 eV at a charge of −1 and 11.20 eV at −2. By these runs those charges are never stable, and in a larger cell the defect may not keep them.", "With the Fermi level less than 0.93 eV above the valence-band top its energy is below zero, so it would form until it had pushed the Fermi level back.", "Only the nearest neighbours are listed, so longer bonds may be left out. HSE06 often makes so wide a gap too narrow, by a few tenths of an eV or, in the widest, by over 2 eV, so levels may lie further from one edge or both than is given, and one just inside the true gap may be missed. The edges' error also passes into the formation energies of charged states, and of those with a shallow or localised carrier."], "on_the_method": {"known_error": "This sort of defect wasn't checked systematically, but donors' levels deeper than 0.1 eV were 0.4 eV from measured ones on average, and anion vacancies' 0.6 eV; formation energies were 0.5 eV off for Schottky and Frenkel pairs, nearly all in halides, and a like calculation of neutral oxygen vacancies was 0.8 eV off."}}, "run_times": {"this_property": ["Our DFT code, r²SCAN single point, 2 runs (2 atoms): 4 s (5×5×5 k-mesh) and 4 s (8×8×8 k-mesh) on 4 vCPUs (AMD EPYC).", "Our DFT code, r²SCAN single point with band energies, 3 runs (2 atoms, 5×5×5 k-mesh): from 3 s (bands at 6 k-points) to 5 s (bands at 47 k-points) on 4 vCPUs (AMD EPYC), summing to 12 s.", "Our DFT code, HSE06 single point with band energies (2 atoms, 5×5×5 k-mesh, bands at 2 k-points): 10 s on 16 vCPUs (Intel Xeon).", "Our DFT code, r²SCAN single point with band energies (2 atoms, 7×7×7 k-mesh, bands at 4 k-points): 4 s on 4 vCPUs (Intel Xeon).", "Our DFT code, r²SCAN DFPT Γ-point phonons, permittivity and Born charges with their ground state (2 atoms, 6×6×6 k-mesh, further k-points of its own for the field's response): 11 s on 4 vCPUs (Intel Xeon).", "pydefect, finite-size charge corrections, 11 runs: 1 to 2 s each on 4 vCPUs (AMD EPYC), summing to 20 s.", "Its runs, timed or not, include those on the perfect crystal, and any on an element, but not those behind its hull of competing phases."]}}